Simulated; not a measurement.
{"formula": "KNpTe2", "space_group": "R-3m", "property": "relaxed structure and formation energy", "method": {"name": "r²SCAN+rVV10", "program": "dft", "known_error": "On compounds of Pa to Cm in our tests, with or without rVV10, it missed over 50 measured formation enthalpies by 0.07 to 0.08 eV per atom and 147 volumes by 2.2% on average. Its competing phases and elements may have used any of our builds."}, "notes": ["A learned potential took the relaxation's first steps, and DFT finished it. No distortion of lower symmetry was looked for, except any that an order of spins or orbitals brings, so the crystal may be unstable against one.", "The values with spin–orbit coupling rest on a further run, with no atom moved and the spins started along c. All the others leave it out. With Pa to Cm we haven't tested the coupling's effect on the formation energy against measurement, and it can differ much between functionals and between programs.", "In our tests the cohesive energies of Th to Cm missed by up to 1 eV per atom.", "The formation energy is relative to bcc K, α-Np and trigonal Te.", "Our list of phases has no other structure of this formula, so none was compared.", "A partly filled 5f shell has several states in r²SCAN, and a calculation can end in one that is up to 0.1 eV per atom above the lowest, with another gap and another ranking of the magnetic orders.", "The moments on neptunium are the spins alone, without the orbital moment, which opposes the spin and is usually as large or larger. The real moments on neptunium, and their order, may be quite different, or they may vanish.", "Neptunium has no stable isotope, so this crystal is radioactive.", "Its two gaps alone don't show whether spin–orbit coupling has inverted the bands.", "With moments on an open 5f shell, the gap in r²SCAN+rVV10 was typically one to two thirds of HSE06's in our tests, both without spin–orbit coupling, which may narrow them.", "With spin–orbit coupling a gap in r²SCAN+rVV10 is usually too narrow, unless the bands are inverted, so it needn't be nearer the real one than the gap without.", "r²SCAN+rVV10 can choose the wrong magnetic order, or give one to a crystal that really has none."], "caution": "Some of these results are doubtful; see the notes after them.", "structure": {"cell": {"a": 4.583, "c": 24.282}, "sites": [["K", "3a", 0, 0, 0], ["Np", "3b", 0, 0, 0.5], ["Te", "6c", 0, 0, 0.239]], "relaxed_in": "r²SCAN+rVV10", "before_relaxation": {"source": "a calculated one from the Alexandria database", "space_group": "R-3m", "cell": {"a": 4.554, "c": 24.666}, "sites": [["K", "3a", 0, 0, 0], ["Np", "3b", 0, 0, 0.5], ["Te", "6c", 0, 0, 0.2366]]}}, "values": {"formation_energy_eV_per_atom": -1.435, "energy_above_hull_meV_per_atom": 0, "cohesive_energy_eV_per_atom": 4.15, "band_gap_eV": 0.68, "gap_is_direct": false, "least_direct_gap_eV": 0.88, "density_g_per_cm3": 5.99, "volume_Å3_per_atom": 36.81, "magnetic_order": "ferromagnetic", "kind_of_order_is_decided_in_this_method": false, "net_moment_μB_per_formula_unit": 4.0, "formation_energy_with_spin_orbit_eV_per_atom": -1.378, "band_gap_with_spin_orbit_eV": 0.33, "dimensions_of_bonding": 3, "is_polar": false, "nearest_neighbours_Å": {"Np–Te": 3.18, "K–Te": 3.5}, "neighbours": {"K": "6 Te at 3.50 Å [KTe₆ octahedron, angles 82 to 98°]", "Np": "6 Te at 3.18 Å [NpTe₆ octahedron]", "Te": "3 Np at 3.18 Å and 3 K at 3.50 Å"}, "lowest_mixture_of_other_formulas": [{"formula": "Np2Te3", "space_group": "Pnma", "share_of_atoms": 0.625, "formation_energy_eV_per_atom": -1.386, "structure_is_by_analogy": true}, {"formula": "K2Te", "space_group": "Fm-3m", "share_of_atoms": 0.375, "formation_energy_eV_per_atom": -1.205, "structure_is_from": "the Materials Project"}], "energy_above_that_mixture_meV_per_atom": -117}, "notes_on_the_results": {"notes": ["The hull is built from a list of measured and predicted phases of these elements, in the same method. Most of those were relaxed by a learned potential and then loosely by DFT, which in a few left the potential's cell as it was. Where a further search of such a phase's structure and magnetic order ended lower and lowers the hull, that result counts.", "Through its 6 Te, Np shares edges with 6 Np. That count leaves out K.", "The relaxed crystal is itself among the listed phases, one from Alexandria.", "The magnetic order is undecided, since the lowest states are too close to rank with confidence.", "The gap depends on the order: in r²SCAN+rVV10 and on the same k-points, another state, with opposed spins and no net moment, has a gap that is 0.16 eV wider.", "A distortion to a lower symmetry strains the crystal by up to 0.4%, which is averaged out in the structure that is given.", "The magnetic order is in doubt, since the runs that ranked the orders may have filled the orbitals differently.", "The band gap is indirect, from Γ to the zone-boundary point k = (0, 0.5, 1). Both edges of the gap belong to the majority spin. The least direct gap within one spin lies at the zone-boundary point k = (0, 0.5, 1). Here k is in the reciprocal axes of the conventional cell."]}, "run_times": {"relaxation_and_ground_state": ["The learned potential PET-OMat, first guess at the structure, which DFT may not use (4 atoms): 13 s on 4 vCPUs (AMD EPYC).", "r²SCAN+rVV10 single point, 11 runs (spin-polarised): from 32 s (4 atoms, 160 k-points, light settings) to 2.2 min (4 atoms, 256 k-points) on 4 vCPUs (Intel Xeon), summing to 8.8 min.", "r²SCAN+rVV10 single point, 13 runs (spin-polarised): from 13 s (8 atoms, 80 k-points, light settings) to 6.0 min (16 atoms, 400 k-points, light settings) on 16 vCPUs, summing to 16 min.", "r²SCAN+rVV10 relaxation, 9 runs (spin-polarised): from 86 s (4 atoms, 256 k-points, 7 steps) to 20 min (16 atoms, 512 k-points, 2 steps) on 16 vCPUs (Intel Xeon), summing to 57 min.", "r²SCAN+rVV10 single point with band energies (4 atoms, 256 k-points, bands at 229 k-points, spin-polarised): 42 s on 16 vCPUs (Intel Xeon).", "r²SCAN+rVV10 single point with band energies, 2 runs (4 atoms, spin-polarised): 1.7 min (100 k-points, bands at 12 k-points) and 2.5 min (256 k-points, bands at 17 k-points) on 4 vCPUs (Intel Xeon).", "r²SCAN+rVV10+SOC single point with band energies, 2 runs (4 atoms, 100 k-points): 2.5 min (bands at 12 k-points) and 3.1 min (with a search for the band edges over many further k-points) on 16 vCPUs (Intel Xeon).", "Together these used 22 vCPU-hours."]}}